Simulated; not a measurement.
{"formula": "Mg2RhGa3", "space_group": "C2/c", "property": "electric field gradients and quadrupole couplings", "method": {"name": "r²SCAN", "program": "dft", "known_error": "In our tests on 74 crystals, 83 quadrupole couplings of various elements lay typically 10% from the measured ones, and within 25% four times in five, though small ones can be far off."}, "notes": ["The gradients are for atoms at rest. Vzz is the tensor's principal value of largest size. A coupling is the size of eQVzz/h, for the isotope's tabulated quadrupole moment Q (Stone, IAEA, INDC(NDS)-0833, 2021). A site's number counts its element's sites in the structure's order."], "caution": "Some of these results are doubtful; see the notes after them.", "structure": {"cell": {"a": 7.016, "b": 6.504, "c": 9.39, "beta": 110.6}, "sites": [["Mg", "8f", 0.122, 0.1708, 0.0702], ["Rh", "4e", 0, 0.8511, 0.25], ["Ga", "4e", 0, 0.4751, 0.25], ["Ga", "8f", 0.2526, 0.3473, 0.6229]], "relaxed_in": "r²SCAN", "starting_structure": "a calculated one from the Alexandria database"}, "values": {"sites": {"Mg": {"Vzz_1e21_V_per_m2": 1.67, "asymmetry": 0.46, "isotope": "25Mg", "quadrupole_coupling_size_MHz": 8.02, "highest_NQR_line_MHz": 2.32}, "Rh": {"Vzz_1e21_V_per_m2": 3.96, "asymmetry": 0.48}, "Ga1": {"Vzz_1e21_V_per_m2": -13.0, "asymmetry": 0.13, "Vzz_axis": "along b (towards a neighbouring Rh)", "isotope": "69Ga", "quadrupole_coupling_size_MHz": 53.9, "highest_NQR_line_MHz": 27.0}, "Ga2": {"Vzz_1e21_V_per_m2": 7.5, "asymmetry": 0.84, "Vzz_axis": "at 82° to its shortest bond (to Rh)", "isotope": "69Ga", "quadrupole_coupling_size_MHz": 31.0, "highest_NQR_line_MHz": 17.2}}}, "ground_state": {"method": "r²SCAN", "program": "dft", "energy_above_hull_meV_per_atom": 93, "magnetic_order": "none"}, "notes_on_the_results": {"notes": ["By Löwdin's projections, Ga1's p orbital along the axis of Vzz holds 0.90 electrons, and the two across it 0.72 each on average; Ga2's p orbital along the axis of Vzz holds 0.72 electrons, and the two across it 0.93 each on average. These counts move charge from anions to cations, so they compare only between sites with like neighbours, and to about 0.03 electron. In our tests such counts followed large changes of a gradient, but not always those of about 10%.", "At Mg and Rh, a coarser mesh of k-points may change the gradient by up to a quarter, or by 0.04 × 10²¹ V/m² where it is small.", "Where the asymmetry is near 1, Vzz's sign and axis say little.", "The remaining notes are on the crystal's structure and ground state.", "Another structure of this formula, one from Alexandria in space group P6_3/mmc, lies 85 meV per atom below the crystal."]}, "run_times": {"this_property": ["r²SCAN single point with electric field gradients, 2 runs (12 atoms): 16 s (980 k-points) and 18 s (432 k-points) on 16 vCPUs.", "r²SCAN single point (12 atoms, 432 k-points): 19 s on 16 vCPUs (Intel Xeon).", "Together these used 14 vCPU-minutes."]}}